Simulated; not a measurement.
{"formula": "YTa2B6", "space_group": "P6/mmm", "property": "orbital make-up of the electronic states", "method": {"name": "r²SCAN, with Löwdin's projections of the states", "program": "our DFT code", "known_error": "In our tests on 61 crystals, our DFT code and VASP agreed within 0.05 eV on a centre and 1 point on a share nine times in ten, but another choice of orbitals often changes a share by 10 to 60% of itself, and typically moves a centre by 0.1 eV, or by 0.3 for an early metal's d and 0.7 for a metal's p."}, "notes": ["Our DFT code projects the states on free atoms' orbitals, made orthogonal by Löwdin's method, and our own script averages over energy, so counts and shares are approximate.", "A shell's centre is the mean energy of the middle 80% of its filled states, over all its element's atoms, and its marks are the means around their 10% and 90% points. Its count includes its share of the bonds, so a formally empty shell has one too.", "Energies are from the Fermi level, and states are counted down to −17 eV. A shell may have gaps between its marks, so its centre is a mean and needn't be a level. Weight in a distant band can pull a mark far out, and the centre too.", "Densities of states are of both spins, and are converged to about 5%, except beside narrow peaks and in dips. Those at the Fermi level are averaged over about 0.1 eV, so beside a steep edge they take in its tail.", "The rest of the states lies in shells that aren't named, such as most elements' outer s, or in no orbital, as between the atoms. Most metals' empty p shells aren't projected on, so their neighbours' counts and shares take in part of that weight.", "The d shell of Y is wide enough to take in part of the neighbours' states, so its weight in the filled states and at the Fermi level can be too high.", "These states are calculated without spin–orbit coupling, which would split Ta 5d."], "values": {"filled_shells": {"Y 4d": {"electrons_per_atom": 2.4, "centre_eV": -4.73, "lower_mark_eV": -10.7, "upper_mark_eV": -1.4}, "Ta 5d": {"electrons_per_atom": 3.8, "centre_eV": -4.31, "lower_mark_eV": -9.6, "upper_mark_eV": -1.1}, "B 2p": {"electrons_per_atom": 2.5, "centre_eV": -5.64, "lower_mark_eV": -10.3, "upper_mark_eV": -2.9}}, "states_at_the_fermi_level_per_eV_per_atom": 0.21, "mean_states_per_eV_per_atom_in_ranges_from_the_fermi_level": {"−1.5 to 0 eV": 0.11, "−0.3 to 0 eV": 0.19, "0 to 0.3 eV": 0.25, "0 to 1.5 eV": 0.33}, "shares_at_the_fermi_level_percent": {"Ta 5d": 61, "B 2p": 25, "Y 4d": 11, "the rest": 3}, "states_at_the_fermi_level_per_eV_per_atom_of_its_element": {"Y 4d": 0.21, "Ta 5d": 0.57, "B 2p": 0.078}}, "structure": {"cell": {"a": 5.441, "c": 3.47}, "sites": [["Y", "1a", 0, 0, 0], ["Ta", "2c", "1/3", "2/3", 0], ["B", "6k", 0.3392, 0, 0.5]], "relaxed_in": "r²SCAN", "starting_structure": "a calculated one from the Alexandria database"}, "ground_state": {"method": "r²SCAN", "program": "our DFT code", "energy_above_hull_meV_per_atom": 73, "magnetic_order": "none"}, "notes_on_the_results": {"notes": ["Within 1.5 eV of the Fermi level the density of states, per eV and atom and averaged over about 0.1 eV, is highest (0.43) at the upper end of that range. Within 1.5 eV of the Fermi level it is lowest (0.056) at −1.00 eV."]}, "run_times": {"this_property": ["Our DFT code, r²SCAN single point with density of states (9 atoms, 640 k-points, 3,724-point k-mesh for the density of states): 26 s on 4 vCPUs (AMD EPYC)."]}}